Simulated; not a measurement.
{"formula": "C6H5N2Cl", "space_group": "P-1", "property": "refractive index and optical absorption", "method": {"name": "r²SCAN+rVV10 by independent particles, moved to HSE06's gap, without excitons, local fields, phonons or spin–orbit coupling", "program": "dft", "known_error": "In our tests on three crystals of molecules or rare-gas atoms the refractive index was 6 to 9% too high, partly because their relaxed cells are denser than the measured ones."}, "notes": ["Local fields, which are strong in a molecule or a molecular ion, would lower the index most along its bonds, and can halve the birefringence.", "The onsets rest on HSE06's gap, which is too narrow in such crystals, and leave out excitons, which lower a real edge and so take back much of that error, or reverse it. In our two tests, that gap lay 0.3 and 0.4 eV above the measured edge of absorption.", "Coordinates of k are in the reciprocal axes of the conventional cell.", "The remaining notes are on the crystal's structure and ground state.", "In a crystal of molecules, the gap in r²SCAN+rVV10 was typically 35 to 45% narrower than by G₀W₀ in our tests."], "structure": {"cell": {"a": 6.291, "b": 7.283, "c": 8.121, "alpha": 64.29, "beta": 69.93, "gamma": 76.06}, "sites": [["C", "2i", 0.1102, 0.1821, 0.1339], ["C", "2i", 0.1129, 0.7236, 0.8616], ["C", "2i", 0.1416, 0.6792, 0.5805], ["C", "2i", 0.1991, 0.1631, 0.2741], ["C", "2i", 0.2113, 0.6933, 0.0072], ["C", "2i", 0.2403, 0.6524, 0.7185], ["H", "2i", 0.1493, 0.2145, 0.516], ["H", "2i", 0.2104, 0.1294, 0.0212], ["H", "2i", 0.2298, 0.6323, 0.4626], ["H", "2i", 0.3691, 0.0899, 0.2841], ["H", "2i", 0.4112, 0.5764, 0.7142], ["N", "2i", 0.0715, 0.231, 0.4115], ["N", "2i", 0.2942, 0.6595, 0.1256], ["Cl", "2i", 0.3202, 0.1841, 0.6804]], "relaxed_in": "r²SCAN+rVV10", "starting_structure": "a measured one from the Crystallography Open Database"}, "values": {"refractive_index_at_long_wavelengths": 1.81, "electronic_permittivity": 3.28, "refractive_index_at_589_nm": 1.88, "refractive_index_at_589_nm_by_polarisation": {"at 38° from b": 1.59, "at 49° from a": 1.94, "at 19° from c": 2.08}, "birefringence_at_long_wavelengths": 0.453, "birefringence_at_589_nm": 0.49, "abbe_number": 14, "onset_of_direct_absorption_at_1_per_μm_eV": 3.54, "onset_above_band_gap_eV": 0.03, "onset_of_direct_absorption_at_10_per_μm_eV": 3.58, "direct_absorption_at_589_nm_per_μm": 0, "efficiency_of_an_ideal_solar_cell_0.5_μm_thick_by_direct_absorption_percent": 1.1}, "ground_state": {"method": "r²SCAN+rVV10", "program": "dft", "energy_above_hull_meV_per_atom": 303, "magnetic_order": "none"}, "notes_on_the_results": {"notes": ["Every transition is moved up by 0.89 eV, which makes the least direct gap 3.54 eV, as in HSE06. The band gap in HSE06 is 3.51 eV, and without phonons nothing is absorbed between the two.", "The transition across r²SCAN+rVV10's least direct gap, at a point near k = (−0.31, 0.17, 0.25), is weak: its Kane energy 2|p|²/m is 0.22 eV, as a mean over polarisations. The first transition at that point whose mean Kane energy is 1 eV or more lies 1.98 eV higher. But absorption is strong just above that gap, so the transition across the least direct gap doesn't describe the edge.", "The polarisations' onsets lie close together: their spread, from where one reaches 1 per μm to where all do, is 0.04 eV.", "Up to 11 eV, the mean ε₂, smoothed by 0.1 eV, has peaks of 3.9 at 3.7 eV, 5.6 at 5.5 eV, 2.2 at 7.0 eV and 4.7 at 9.3 eV.", "The remaining notes are on the crystal's structure and ground state.", "Its volume ends 11% smaller than in the measured structure from which it began. The calculation leaves out thermal and zero-point expansion."]}, "run_times": {"this_property": ["HSE06 single point with band energies (28 atoms, 36 k-points, bands at 10 k-points): 19 s on 16 vCPUs (AMD EPYC).", "r²SCAN+rVV10 single point with independent-particle optics (28 atoms, 64 k-points, 119 bands, k·p interpolation between the k-points): 20 s on 16 vCPUs (AMD EPYC).", "r²SCAN+rVV10 single point with independent-particle optics (28 atoms, 64 k-points, 1 k-point for the optics, 41 empty bands): 10 s on 16 vCPUs (AMD EPYC).", "Together these used 13 vCPU-minutes."]}}